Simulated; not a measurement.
{"formula": "CaAl2SiO6", "space_group": "C2", "property": "spin–orbit splittings at the band edges", "method": {"name": "r²SCAN with spin–orbit coupling", "program": "dft", "known_error": "In our tests on 11 semiconductors with no atom heavier than tellurium, r²SCAN's split-off energies were typically 5% under the measured ones (in Carrier and Wei, arXiv:cond-mat/0403409), while its gaps are usually too narrow, and its spin splittings have had only one test against measurement (Sakano et al., arXiv:1205.3005)."}, "notes": ["The bands, and so the gap, were made self-consistent with spin–orbit coupling, with no atom moved.", "Coordinates of k are in the reciprocal axes of the conventional cell.", "The remaining notes are on the crystal's structure and ground state.", "The gap in r²SCAN is typically 20 to 30% too narrow, by our tests."], "values": {"r²SCAN_gap_without_the_coupling_eV": 5.5, "r²SCAN_gap_with_the_coupling_eV": 5.5, "valence_top_at": "near k = (0.21, 0.04, 0.21)", "conduction_bottom_at": "Γ", "valence_spin_splitting_meV": 3, "conduction_spin_splitting_meV": 0, "conduction_spin_splitting_coefficient_α_eV_Å": "under 0.05"}, "structure": {"cell": {"a": 9.604, "b": 8.633, "c": 5.281, "beta": 105.93}, "sites": [["Ca", "2a", 0, 0, 0], ["Ca", "2b", 0, 0.3775, 0.5], ["Al", "2a", 0, 0.5996, 0], ["Al", "2b", 0, 0.7789, 0.5], ["Al", "4c", 0.2146, 0.2878, 0.0368], ["Si", "4c", 0.2091, 0.0931, 0.5323], ["O", "4c", 0.0959, 0.7712, 0.8627], ["O", "4c", 0.1134, 0.6071, 0.3825], ["O", "4c", 0.1283, 0.4597, 0.928], ["O", "4c", 0.1389, 0.9244, 0.4458], ["O", "4c", 0.1431, 0.2031, 0.2756], ["O", "4c", 0.1459, 0.1636, 0.7628]], "relaxed_in": "r²SCAN", "starting_structure": "a calculated one from the Open Quantum Materials Database"}, "ground_state": {"method": "r²SCAN", "program": "dft", "energy_above_hull_meV_per_atom": 21, "magnetic_order": "none"}, "notes_on_the_results": {"notes": ["Without the coupling, neither edge is a threefold level that lies clear of the other bands, so no split-off energy is given.", "Spins at the valence edge: the band's two branches lie 2.9 meV apart. The edge is a valley away from the k-points at which time reversal makes them meet, so it has no linear coefficient.", "Spins at the conduction edge: the band's two branches lie within 1 meV of each other. Near Γ they have no splitting that is linear in k, or one with a coefficient under 0.05 eV Å."]}, "run_times": {"this_property": ["r²SCAN+SOC single point with band energies (20 atoms, 48 k-points, with a search for the band edges over many further k-points): 41 s on 16 vCPUs (AMD EPYC)."]}}